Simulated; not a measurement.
{"material": "amorphous Ta₁O₁.₅₂N₀.₆₅ on monolayer MoS₂", "family": "amorphous insulators on monolayer channels", "design": {"channel": "MoS2", "host": "Ta", "guest": null, "share": 0.5, "nitrogen": 0.3}, "what": "one periodic stack of amorphous Ta₁O₁.₅₂N₀.₆₅ and monolayer MoS₂, with two interfaces", "formula": "Mo12Ta35H8N23O57S24", "method": "A stack is periodic, with one perfect trigonal prismatic sheet of 12 formula units between the two faces of a film of the insulator. The film was melted and quenched alone by the learned potential PET-MAD, with every mass set to 25 u, and four hydrogens on each face, which extra anions balance (two H₂O in an oxide). Restraints kept it within 21 Å, the anions apart, and each hydrogen on an anion near its face. That potential, with D3's dispersion, laid the sheet on the film and set the stack's height. Then r²SCAN+rVV10 relaxed its atoms for up to about eight steps at Γ, and r²SCAN at one other k-point lined up the sheet and the film's middle by the potentials at their atoms. The insulator's edges are medians over 6 cells of the glass alone, which PET-MAD quenched and r²SCAN relaxed. They are from PBE0 with 1/ε∞ of exact exchange, in one snapshot of PET-MAD's zero-point and 300 K vibrations. The sheet is cut from the 2H crystal, as r²SCAN+rVV10 relaxes that. Its edges are the free sheet's in HSE06, each moved as spin–orbit coupling moves r²SCAN's. The code is our DFT code, but for the crystal, the spin–orbit shifts and the glass's ε∞, which are VASP's.", "check_against_measurements": {"summary": "This method failed its check, against 20 barriers for holes by photoemission on MoS₂ and WS₂ of one or more layers. A change of insulator was 1.31 eV off (root mean square), where 0.5 was allowed and predicting no change gives 1.28. The values were 1.0 eV off, and the worst, one each of TiO₂ and ZnO, 2.5 eV. Three changes of channel on silica were 0.95 eV off, against 0.57. Six conduction edges by internal photoemission were from 0.4 eV too low to 1.4 eV too high. These figures are from before hydrogen was tethered to the anions in the melt. The channel's gap, which the barrier for electrons subtracts, is unchecked, as are the density, the permittivity and the bonds.", "properties": {}}, "caveats": ["The barriers rest on the dipoles of the film's faces, which the potential and the assumed amount of hydrogen set, and the standard errors leave that out. The potential feels no long-range field, and nothing keeps a film unpolarised. So a stack's barriers are for the film's middle, between faces whose own can differ by 2 eV. An insulator that is grown on a sheet may meet it quite differently, and its screening of the sheet's gap isn't included.", "A stack has a gap if r²SCAN gives it over 0.3 eV at its one k-point. The others are averaged in, and the mean is unsound if they are the majority.", "By our own rule, a cell is partly crystallised if its cations' strongest Bragg peak is over half a perfect crystal's. Glassy ones have 0.15 to 0.4 of it, and some lie between.", "The hybrid's gaps of these glasses can miss those of real films by about 2 eV either way. Silica's is 9.9 eV against a measured 8.9 (Afanas'ev and Stesmans, 2000).", "The quick quench leaves defects in some films, such as molecules of water, or silicon with under four anions."], "this_stack": {"electron_barrier_ev": 0.436, "hole_barrier_ev": 1.289, "r2scan_gap_at_one_k_point_ev": 1.853}, "mean_of_all_stacks": {"electron_barrier_ev": 0.726, "hole_barrier_ev": 0.997, "percent_with_a_gap": 93.75}, "partly_crystallised": false, "strongest_bragg_peak_of_the_cations": 0.346, "closest_pair_across_without_hydrogen": {"atoms": "S–O", "angstrom": 2.77}, "hydrogens_on_no_anion": 0, "quench_ps": 13.8, "structure_from_learned_potential": {"lattice_angstrom": [[11.0, 0.0, 0.0], [-5.5, 9.526, 0.0], [0.0, 0.0, 26.165]], "sites_fractional": [["Mo", 0.168, 0.6627, 0.0578], ["S", 0.8353, 0.3289, 0.9978], ["S", 0.8346, 0.3279, 0.1162], ["Mo", 0.3356, 0.9965, 0.0577], ["S", 0.0023, 0.6631, 0.998], ["S", 0.0012, 0.6631, 0.1167], ["Mo", 0.1684, 0.1626, 0.0577], ["S", 0.8346, 0.8292, 0.9982], ["S", 0.8347, 0.8288, 0.117], ["Mo", 0.3352, 0.4964, 0.0579], ["S", 0.0014, 0.1615, 0.9983], ["S", 0.0014, 0.162, 0.1174], ["Mo", 0.5021, 0.8289, 0.0582], ["S", 0.1683, 0.4956, 0.9987], ["S", 0.1676, 0.4958, 0.117], ["Mo", 0.5017, 0.3302, 0.0573], ["S", 0.1689, 0.9962, 0.9983], ["S", 0.1681, 0.995, 0.1166], ["Mo", 0.6678, 0.6628, 0.0575], ["S", 0.3346, 0.3299, 0.9984], ["S", 0.3355, 0.3302, 0.1171], ["Mo", 0.835, 0.9952, 0.0578], ["S", 0.5011, 0.6628, 0.9985], ["S", 0.502, 0.6625, 0.1173], ["Mo", 0.6683, 0.1618, 0.0571], ["S", 0.3361, 0.8302, 0.9991], ["S", 0.3349, 0.8297, 0.1174], ["Mo", 0.8347, 0.4961, 0.0573], ["S", 0.5015, 0.1629, 0.998], ["S", 0.5026, 0.1641, 0.1168], ["Mo", 0.0012, 0.8288, 0.0573], ["S", 0.6681, 0.4969, 0.9979], ["S", 0.668, 0.4968, 0.1167], ["Mo", 0.0014, 0.328, 0.0575], ["S", 0.6683, 0.9946, 0.9984], ["S", 0.6692, 0.9967, 0.1171], ["N", 0.2634, 0.8256, 0.5824], ["Ta", 0.0408, 0.7441, 0.7626], ["Ta", 0.826, 0.4425, 0.2674], ["N", 0.5408, 0.2239, 0.6255], ["O", 0.7102, 0.0239, 0.6709], ["O", 0.9503, 0.5287, 0.6188], ["O", 0.668, 0.0824, 0.8386], ["N", 0.6309, 0.5521, 0.7847], ["O", 0.8834, 0.1291, 0.7538], ["O", 0.8156, 0.2668, 0.641], ["Ta", 0.4404, 0.8574, 0.5195], ["O", 0.5143, 0.4191, 0.6929], ["Ta", 0.0647, 0.9898, 0.6177], ["O", 0.8227, 0.0951, 0.4804], ["N", 0.3704, 0.6677, 0.5508], ["Ta", 0.2665, 0.6326, 0.8257], ["Ta", 0.3291, 0.7281, 0.6306], ["O", 0.6729, 0.6236, 0.3957], ["O", 0.6528, 0.8969, 0.5568], ["Ta", 0.7082, 0.8912, 0.6293], ["Ta", 0.2739, 0.4777, 0.5663], ["Ta", 0.8466, 0.9566, 0.5173], ["N", 0.2183, 0.0236, 0.3289], ["N", 0.2471, 0.52, 0.6379], ["Ta", 0.7451, 0.8602, 0.3024], ["O", 0.6801, 0.3891, 0.3771], ["O", 0.4305, 0.6086, 0.842], ["Ta", 0.8276, 0.7204, 0.4421], ["N", 0.2203, 0.3003, 0.7111], ["Ta", 0.1198, 0.0728, 0.286], ["Ta", 0.8436, 0.6829, 0.6526], ["Ta", 0.0815, 0.2822, 0.7614], ["O", 0.8204, 0.5486, 0.4577], ["O", 0.4914, 0.0394, 0.5462], ["O", 0.817, 0.5868, 0.3054], ["O", 0.7473, 0.2398, 0.2795], ["O", 0.0239, 0.5058, 0.2832], ["O", 0.4375, 0.0555, 0.2579], ["N", 0.2137, 0.9908, 0.4609], ["Ta", 0.5644, 0.3723, 0.5828], ["N", 0.7157, 0.3393, 0.7145], ["O", 0.9318, 0.9298, 0.2756], ["O", 0.7292, 0.3948, 0.5489], ["Ta", 0.247, 0.3428, 0.3725], ["O", 0.6057, 0.3804, 0.2747], ["Ta", 0.8902, 0.957, 0.7484], ["O", 0.7087, 0.8568, 0.7817], ["Ta", 0.2224, 0.1146, 0.7332], ["Ta", 0.0386, 0.276, 0.4867], ["N", 0.0845, 0.1033, 0.7815], ["O", 0.7647, 0.9354, 0.3698], ["N", 0.7861, 0.8084, 0.681], ["O", 0.4077, 0.4266, 0.6015], ["O", 0.0306, 0.0169, 0.6908], ["O", 0.8366, 0.4818, 0.203], ["Ta", 0.1419, 0.8514, 0.5221], ["Ta", 0.6319, 0.1534, 0.6748], ["O", 0.2743, 0.8084, 0.4847], ["O", 0.0904, 0.3172, 0.4183], ["Ta", 0.5901, 0.3712, 0.762], ["Ta", 0.9004, 0.428, 0.6842], ["O", 0.6436, 0.3097, 0.8196], ["Ta", 0.8334, 0.4075, 0.4166], ["N", 0.3948, 0.792, 0.7867], ["O", 0.5397, 0.0782, 0.7411], ["O", 0.4412, 0.2784, 0.5284], ["Ta", 0.3712, 0.8971, 0.7335], ["Ta", 0.6805, 0.021, 0.4092], ["Ta", 0.5547, 0.6682, 0.7859], ["O", 0.5456, 0.9043, 0.4583], ["N", 0.4429, 0.9548, 0.6577], ["O", 0.0578, 0.3926, 0.5545], ["O", 0.2541, 0.6836, 0.8929], ["O", 0.6283, 0.6692, 0.2988], ["O", 0.2157, 0.1343, 0.2244], ["N", 0.9018, 0.9956, 0.5913], ["O", 0.2409, 0.7251, 0.6947], ["N", 0.001, 0.8005, 0.611], ["Ta", 0.9267, 0.4684, 0.5488], ["O", 0.3951, 0.2274, 0.7654], ["O", 0.9332, 0.8209, 0.7839], ["O", 0.5146, 0.7526, 0.6409], ["O", 0.0953, 0.6458, 0.8062], ["N", 0.9712, 0.8258, 0.3949], ["O", 0.4331, 0.6, 0.7286], ["O", 0.9907, 0.5093, 0.3796], ["Ta", 0.6307, 0.5097, 0.3364], ["N", 0.0439, 0.1016, 0.4981], ["O", 0.7289, 0.8065, 0.4718], ["O", 0.6943, 0.5641, 0.6094], ["N", 0.9253, 0.6236, 0.7083], ["O", 0.7833, 0.2179, 0.4033], ["Ta", 0.3713, 0.0297, 0.6044], ["O", 0.426, 0.4105, 0.3418], ["O", 0.9099, 0.3699, 0.4817], ["N", 0.2397, 0.3536, 0.5065], ["Ta", 0.1654, 0.912, 0.3916], ["N", 0.2066, 0.036, 0.5606], ["N", 0.2128, 0.9246, 0.7503], ["O", 0.2571, 0.5223, 0.3578], ["O", 0.0278, 0.643, 0.5238], ["Ta", 0.1616, 0.6094, 0.3328], ["O", 0.1257, 0.2269, 0.3197], ["O", 0.2031, 0.7669, 0.3749], ["O", 0.2886, 0.247, 0.4224], ["O", 0.9485, 0.8268, 0.5063], ["N", 0.5566, 0.0124, 0.3581], ["O", 0.0211, 0.3967, 0.7238], ["O", 0.2598, 0.079, 0.6568], ["N", 0.6608, 0.9355, 0.2634], ["O", 0.1666, 0.4283, 0.8096], ["Ta", 0.3721, 0.4594, 0.6771], ["Ta", 0.2508, 0.1742, 0.4943], ["Ta", 0.5964, 0.0568, 0.2889], ["O", 0.291, 0.7305, 0.2824], ["H", 0.2702, 0.113, 0.201], ["H", 0.2911, 0.7213, 0.2459], ["H", 0.3554, 0.0286, 0.2796], ["H", 0.5275, 0.2891, 0.2668], ["H", 0.5779, 0.9995, 0.8326], ["H", 0.3201, 0.7012, 0.92], ["H", 0.6509, 0.2259, 0.8285], ["H", 0.7226, 0.0835, 0.8095]]}, "structure_after_r2scan": {"lattice_angstrom": [[11.0, 0.0, 0.0], [-5.5, 9.526, 0.0], [0.0, 0.0, 26.165]], "sites_fractional": [["Mo", 0.1881, 0.6452, 0.0577], ["S", 0.8553, 0.3119, 0.9977], ["S", 0.8554, 0.3121, 0.1169], ["Mo", 0.3558, 0.9799, 0.058], ["S", 0.0222, 0.6455, 0.9977], ["S", 0.0212, 0.6447, 0.1172], ["Mo", 0.1886, 0.1454, 0.0576], ["S", 0.856, 0.8126, 0.9977], ["S", 0.8549, 0.8114, 0.1171], ["Mo", 0.3553, 0.479, 0.0575], ["S", 0.0221, 0.1453, 0.9979], ["S", 0.022, 0.1455, 0.1174], ["Mo", 0.523, 0.8123, 0.0579], ["S", 0.1885, 0.4788, 0.9979], ["S", 0.1884, 0.4786, 0.1173], ["Mo", 0.5218, 0.3124, 0.0569], ["S", 0.1891, 0.9789, 0.9981], ["S", 0.1884, 0.9785, 0.1173], ["Mo", 0.6883, 0.6454, 0.0569], ["S", 0.3545, 0.3121, 0.9976], ["S", 0.3557, 0.3122, 0.1171], ["Mo", 0.8556, 0.9789, 0.0575], ["S", 0.5214, 0.6458, 0.9976], ["S", 0.5224, 0.6451, 0.1173], ["Mo", 0.6889, 0.1454, 0.0574], ["S", 0.3564, 0.8134, 0.999], ["S", 0.3555, 0.8122, 0.1176], ["Mo", 0.855, 0.4788, 0.0573], ["S", 0.522, 0.1452, 0.9977], ["S", 0.523, 0.1472, 0.1173], ["Mo", 0.0222, 0.8118, 0.0575], ["S", 0.6886, 0.4789, 0.9972], ["S", 0.6873, 0.479, 0.1161], ["Mo", 0.0219, 0.3119, 0.0574], ["S", 0.6889, 0.9786, 0.9979], ["S", 0.6894, 0.9794, 0.1174], ["N", 0.2631, 0.8571, 0.5803], ["Ta", 0.0754, 0.7592, 0.7503], ["Ta", 0.8087, 0.4308, 0.2683], ["N", 0.5481, 0.2395, 0.6266], ["O", 0.6987, 0.0195, 0.6687], ["O", 0.9073, 0.5297, 0.6124], ["O", 0.6728, 0.0749, 0.8372], ["N", 0.6463, 0.5426, 0.7826], ["O", 0.8895, 0.1327, 0.754], ["O", 0.8216, 0.2721, 0.6393], ["Ta", 0.4259, 0.8744, 0.5156], ["O", 0.5051, 0.4343, 0.6677], ["Ta", 0.0508, 0.9984, 0.6189], ["O", 0.8037, 0.0908, 0.4773], ["N", 0.3423, 0.6877, 0.5509], ["Ta", 0.2843, 0.6511, 0.8217], ["Ta", 0.3185, 0.7561, 0.6296], ["O", 0.6728, 0.6237, 0.3967], ["O", 0.6371, 0.8942, 0.5568], ["Ta", 0.6928, 0.881, 0.6304], ["Ta", 0.2388, 0.4974, 0.5659], ["Ta", 0.8269, 0.9536, 0.5177], ["N", 0.2087, 0.0052, 0.3401], ["N", 0.2225, 0.5418, 0.6392], ["Ta", 0.74, 0.8569, 0.3032], ["O", 0.6557, 0.3818, 0.3809], ["O", 0.4472, 0.6224, 0.8372], ["Ta", 0.8176, 0.7135, 0.4471], ["N", 0.2231, 0.3237, 0.7067], ["Ta", 0.1173, 0.0574, 0.2945], ["Ta", 0.8443, 0.6898, 0.6492], ["Ta", 0.086, 0.2967, 0.7595], ["O", 0.8061, 0.5369, 0.4664], ["O", 0.4845, 0.0587, 0.5395], ["O", 0.8006, 0.5775, 0.3061], ["O", 0.7299, 0.2284, 0.2796], ["O", 0.003, 0.4906, 0.2857], ["O", 0.4215, 0.0306, 0.254], ["N", 0.1949, 0.0068, 0.4659], ["Ta", 0.5432, 0.4016, 0.5954], ["N", 0.7273, 0.3552, 0.7119], ["O", 0.9283, 0.9181, 0.2814], ["O", 0.6911, 0.4141, 0.5507], ["Ta", 0.2352, 0.341, 0.3765], ["O", 0.5879, 0.3696, 0.2779], ["Ta", 0.9035, 0.9632, 0.7495], ["O", 0.7274, 0.8538, 0.7856], ["Ta", 0.2366, 0.1413, 0.7292], ["Ta", 0.0107, 0.2777, 0.4885], ["N", 0.1019, 0.1239, 0.7798], ["O", 0.7686, 0.9356, 0.3703], ["N", 0.7914, 0.8182, 0.6822], ["O", 0.3866, 0.4633, 0.5953], ["O", 0.0387, 0.0335, 0.6912], ["O", 0.823, 0.4683, 0.2037], ["Ta", 0.1268, 0.8625, 0.5252], ["Ta", 0.6385, 0.1672, 0.6708], ["O", 0.261, 0.8316, 0.4787], ["O", 0.0731, 0.3185, 0.4213], ["Ta", 0.6107, 0.3594, 0.7688], ["Ta", 0.9077, 0.4423, 0.6792], ["O", 0.6575, 0.3033, 0.8286], ["Ta", 0.8104, 0.3969, 0.416], ["N", 0.406, 0.8094, 0.7808], ["O", 0.5519, 0.1099, 0.7408], ["O", 0.4041, 0.2643, 0.5493], ["Ta", 0.3896, 0.9297, 0.7309], ["Ta", 0.6745, 0.0157, 0.4072], ["Ta", 0.5751, 0.6657, 0.7841], ["O", 0.5313, 0.9055, 0.4555], ["N", 0.4433, 0.9749, 0.6545], ["O", 0.0269, 0.4087, 0.5511], ["O", 0.266, 0.6987, 0.888], ["O", 0.6144, 0.6656, 0.301], ["O", 0.2226, 0.1201, 0.2343], ["N", 0.8826, 0.9911, 0.592], ["O", 0.2223, 0.753, 0.695], ["N", 0.0071, 0.813, 0.6115], ["Ta", 0.8843, 0.48, 0.5396], ["O", 0.4145, 0.2589, 0.7586], ["O", 0.9655, 0.8354, 0.7751], ["O", 0.4928, 0.7473, 0.6421], ["O", 0.1106, 0.6582, 0.7985], ["N", 0.9744, 0.8025, 0.4043], ["O", 0.4517, 0.6099, 0.7282], ["O", 0.971, 0.5095, 0.3816], ["Ta", 0.6166, 0.5084, 0.3373], ["N", 0.0237, 0.1077, 0.5018], ["O", 0.7174, 0.8083, 0.4685], ["O", 0.6905, 0.6072, 0.6031], ["N", 0.929, 0.6312, 0.7037], ["O", 0.7717, 0.2137, 0.3984], ["Ta", 0.3749, 0.0704, 0.5984], ["O", 0.4122, 0.4059, 0.3444], ["O", 0.8648, 0.3492, 0.4831], ["N", 0.2126, 0.3609, 0.511], ["Ta", 0.1698, 0.8977, 0.4029], ["N", 0.1868, 0.0457, 0.5622], ["N", 0.2385, 0.9619, 0.7482], ["O", 0.2419, 0.5148, 0.3563], ["O", 0.0234, 0.6573, 0.523], ["Ta", 0.1427, 0.6007, 0.3349], ["O", 0.1149, 0.2091, 0.3276], ["O", 0.2079, 0.7541, 0.3801], ["O", 0.2878, 0.2666, 0.4303], ["O", 0.9265, 0.8296, 0.5108], ["N", 0.5473, 0.9988, 0.3555], ["O", 0.0201, 0.4058, 0.7225], ["O", 0.2615, 0.1057, 0.6524], ["N", 0.6638, 0.9343, 0.2605], ["O", 0.1798, 0.4458, 0.8061], ["Ta", 0.3639, 0.4905, 0.6714], ["Ta", 0.23, 0.1865, 0.5011], ["Ta", 0.5856, 0.0433, 0.2862], ["O", 0.2571, 0.7281, 0.2816], ["H", 0.3031, 0.1148, 0.2222], ["H", 0.2426, 0.705, 0.2458], ["H", 0.3364, 0.9699, 0.2733], ["H", 0.5099, 0.2751, 0.2752], ["H", 0.5873, 0.9902, 0.8273], ["H", 0.3223, 0.7616, 0.9153], ["H", 0.6599, 0.2136, 0.8336], ["H", 0.7381, 0.0861, 0.8101]]}, "definitions": "The barrier for holes is the channel's valence edge less the insulator's, and that for electrons is the insulator's conduction edge less the channel's. By our own rule, the glass's valence edge passes over one filled level for every 20 anions, which in oxides usually puts it 0.2 to 0.7 eV under the highest, and with nitrogen can put it further. Its conduction edge passes over up to as many empty levels that are spread over fewer than ten atoms.", "run_times": ["r²SCAN and HSE06 on the channel in our DFT code, 2 runs (3 to 12 atoms): 8 to 30 s each on 16 vCPUs (AMD EPYC, Intel Xeon).", "melt, quench and vibrations of the glass with PET-MAD, 6 runs (98 atoms): 1,614 to 2,679 s each on 4 vCPUs (AMD EPYC).", "r²SCAN relaxation of the glass in our DFT code, 6 runs (98 atoms): 198 to 735 s each on 16 vCPUs (AMD EPYC, Intel Xeon).", "levels of the glass in our DFT code, once with HSE06 and twice with dielectric-dependent PBE0, 6 runs (98 atoms): 195 to 745 s each on 16 vCPUs (AMD EPYC, Intel Xeon).", "melt and quench of the film with PET-MAD, 16 runs (123 atoms): 758 to 1,588 s each on 4 vCPUs (AMD EPYC, Intel Xeon).", "relaxation of the sheet on the film with PET-MAD and D3, 16 runs (159 atoms): 485 to 645 s each on 4 vCPUs (AMD EPYC).", "r²SCAN+rVV10 relaxation of the stack in our DFT code, 16 runs (159 atoms): 63 to 234 s each on 16 vCPUs (AMD EPYC, Intel Xeon)."]}